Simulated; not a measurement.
{"formula": "NaBF4", "space_group": "Cmcm", "property": "electric field gradients and quadrupole couplings", "method": {"name": "r²SCAN", "program": "dft", "known_error": "In our tests on 74 crystals, 83 quadrupole couplings of various elements lay typically 10% from the measured ones, and within 25% four times in five, though small ones can be far off."}, "notes": ["The gradients are for atoms at rest. Vzz is the tensor's principal value of largest size. A coupling is the size of eQVzz/h, for the isotope's tabulated quadrupole moment Q (Stone, IAEA, INDC(NDS)-0833, 2021). A site's number counts its element's sites in the structure's order.", "The remaining notes are on the crystal's structure and ground state.", "The gap of a halide in r²SCAN is typically 25 to 35% too narrow, by our tests."], "structure": {"cell": {"a": 6.772, "b": 6.082, "c": 6.77}, "sites": [["Na", "4c", 0, 0.1481, 0.25], ["B", "4c", 0, 0.6515, 0.25], ["F", "8f", 0, 0.213, 0.5824], ["F", "8g", 0.1679, 0.5174, 0.25]], "relaxed_in": "r²SCAN", "starting_structure": "a measured one from the Crystallography Open Database"}, "values": {"sites": {"Na": {"Vzz_1e21_V_per_m2": -0.43, "asymmetry": 0.17, "isotope": "23Na", "quadrupole_coupling_size_MHz": 1.07, "highest_NQR_line_MHz": 0.537}, "B": {"Vzz_1e21_V_per_m2": -0.044, "asymmetry": 0.67, "Vzz_axis": "along a", "isotope": "11B", "quadrupole_coupling_size_MHz": 0.043, "highest_NQR_line_MHz": 0.023}, "F1": {"Vzz_1e21_V_per_m2": 14.7, "asymmetry": 0.1}, "F2": {"Vzz_1e21_V_per_m2": 14.1, "asymmetry": 0.18}}}, "ground_state": {"method": "r²SCAN", "program": "dft", "energy_above_hull_meV_per_atom": 0, "magnetic_order": "none"}, "notes_on_the_results": {"notes": ["By Löwdin's projections, B's p orbital along the axis of Vzz holds 0.52 electrons, and the two across it 0.52 each on average. These counts move charge from anions to cations, so they compare only between sites with like neighbours, and to about 0.03 electron. In our tests an imbalance of under 0.2 electron followed the gradient poorly."]}, "run_times": {"this_property": ["r²SCAN single point with electric field gradients (12 atoms, 256 k-points): 7 s on 4 vCPUs (AMD EPYC).", "r²SCAN single point (12 atoms, 256 k-points): 12 s on 4 vCPUs (AMD EPYC).", "Together these used 76 vCPU-seconds."]}}